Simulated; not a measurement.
{"formula": "Cu6InO8", "space_group": "Fm-3m", "property": "band gap", "method": {"name": "HSE06, without phonons or spin–orbit coupling", "program": "The DFT code, with its own PAW data", "known_error": "In our tests on nine magnetic oxides of copper, HSE06's gap was always wider than the measured one, by 1.4 eV on average."}, "notes": ["HSE06 can hold up moments and open a false gap in a compound of more than divalent copper that is really a metal.", "HSE06 with spin–orbit coupling isn't set up here for magnets.", "Spin–orbit coupling, which is left out, may change this gap.", "The remaining notes are on the crystal's structure and ground state.", "Without a U, r²SCAN can turn an insulating oxide or halide with moments into a metal.", "r²SCAN can give a metal moments that are too large, or that the real one lacks, and can choose the wrong order."], "caution": "The crystal's structure or ground state is in some doubt; see the notes after the results.", "structure": {"cell": {"a": 9.143}, "sites": [["Cu", "24d", 0, 0.25, 0.25], ["In", "4a", 0, 0, 0], ["O", "32f", 0.1425, 0.1425, 0.1425]], "relaxed_in": "r²SCAN", "starting_structure": "a calculated one from the Materials Project"}, "values": {"band_gap_eV": 0.71, "gap_type": null, "least_direct_gap_eV": null, "band_gap_with_spin_orbit_eV": null, "sizes_of_the_largest_moments_within_atomic_spheres_μB": {"Cu": 0.71, "O": 0.18}}, "ground_state": {"method": "r²SCAN", "program": "dft", "energy_above_hull_meV_per_atom": 15, "band_gap_eV": 0.0, "magnetic_order": "ferrimagnetic"}, "notes_on_the_results": {"notes": ["By itself the majority spin has a gap of 1.17 eV, and the minority spin one of 0.71.", "The band edges were sought over the whole zone, but the least direct gap wasn't.", "HSE06's state is the lowest that the DFT code found in a search among other orbitals, spin states and valences, in the ground state's cell and magnetic order.", "It lies 1.0 meV per atom below the state that HSE06 reaches without a search, which over the whole zone has no gap, or one under 0.05 eV.", "So the result hangs on a very small difference in energy.", "Atoms of Cu whose moments are alike in size in r²SCAN, at about 0.34 μB, have from 0.06 to 0.67 μB in it.", "Its electrons have less symmetry than the structure, which wasn't relaxed in that state.", "A distortion would probably widen the gap.", "The search can miss a lower state, and doesn't try orders of the charges or orbitals that need a larger cell.", "The gap is from a k-mesh of 75 points, and is 2% wider on one of 196.", "The structure was relaxed as a metal's, since r²SCAN leaves it no gap.", "The remaining notes are on the crystal's structure and ground state.", "In its magnetic order, a distortion strains the crystal by up to 0.2% and shifts atoms by up to 0.03 Å, which is averaged out in the structure that is given."]}, "run_times": {"this_property": ["HSE06 single point (15 atoms, 75 k-points, spin-polarised): 3.8 min on 16 vCPUs (Intel Xeon).", "HSE06 search for a lower state of the electrons (15 atoms, 75 k-points, spin-polarised): 42 min on 16 vCPUs (Intel Xeon).", "HSE06 single point with a search for the band edges (15 atoms, 75 k-points, spin-polarised): 1.8 min on 16 vCPUs (Intel Xeon).", "HSE06 single point with a search for the band edges, on a denser k-mesh (15 atoms, 196 k-points, spin-polarised): 8.5 min on 16 vCPUs (Intel Xeon).", "HSE06 single point, repeated for the band edges of the state without a search (15 atoms, 75 k-points, spin-polarised): 57 s on 16 vCPUs (Intel Xeon).", "HSE06 single point for the band edges of the state without a search (15 atoms, 75 k-points, spin-polarised): 32 s on 16 vCPUs (Intel Xeon).", "Together these used 15 vCPU-hours."]}}